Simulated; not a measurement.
{"formula": "BaAg2GeSeS3", "space_group": "P1", "property": "Pockels effect", "method": {"name": "r²SCAN perturbation theory for χ⁽²⁾, the Raman tensors and the Born charges, and r²SCAN+rVV10 finite displacements for the vibrations at Γ, in a clamped cell at 0 K and at low optical frequency", "program": "The DFT code, with our own scripts for combining those by Veithen, Gonze and Ghosez's formula", "known_error": "In our tests on three crystals whose gaps in r²SCAN are under 1.5 eV, CdSe's r was 0.9 times the measured one, GaAs's 1.4 times, and CuCl's had the wrong sign."}, "notes": ["r is in Voigt's notation, with x along a and y in the plane of a and b. Symmetry gives the entries that aren't listed, and all change sign in the inverted crystal.", "Each largest value is over all polarisations of the light and directions of the field. The field's sense, which isn't given, is the one that makes r positive, and its parts' signs follow that.", "A field E changes the refractive index n by −n³rE/2.", "The electrons' and the ions' parts are given for the six largest entries only.", "The remaining notes are on the crystal's structure and ground state.", "r²SCAN+rVV10 puts Cu's and Ag's filled d levels too high, so such a compound's gap is typically 0.6 to 1.1 eV too narrow, and can close."], "values": {"largest_r_pm_per_V": 5.13, "largest_n3r_pm_per_V": 78.2, "largest_n3r_over_the_permittivity_along_the_field_pm_per_V": 6.51, "of_the_largest_r": {"light_polarised": "at θ = 42° from z and φ = −136° from x", "field": "at θ = 18° from z and φ = −154° from x", "electrons_part_pm_per_V": 1.3, "ions_part_pm_per_V": 3.83, "clamped_permittivity_along_the_field": 12.6, "vibrations_that_give_most": [{"frequency_cm-1": 248, "part_pm_per_V": 1.1, "kinetic_energy": "75% on S and 17% on Ag"}, {"frequency_cm-1": 60, "part_pm_per_V": 0.86, "kinetic_energy": "62% on Ag, 18% on Ba and 11% on S"}, {"frequency_cm-1": 51, "part_pm_per_V": 0.83, "kinetic_energy": "45% on Ag, 36% on Ba and 11% on S"}]}, "of_the_largest_n3r_over_the_permittivity": {"light_polarised": "at θ = 37° from z and φ = −138° from x", "field": "at θ = 31° from z and φ = −122° from x", "refractive_index": 2.488, "r_pm_per_V": 4.85, "electrons_part_pm_per_V": 1.33, "ions_part_pm_per_V": 3.52, "clamped_permittivity_along_the_field": 11.5, "vibrations_that_give_most": [{"frequency_cm-1": 248, "part_pm_per_V": 0.97, "kinetic_energy": "75% on S and 17% on Ag"}, {"frequency_cm-1": 60, "part_pm_per_V": 0.85, "kinetic_energy": "62% on Ag, 18% on Ba and 11% on S"}]}, "r_pm_per_V": {"r43": -3.63, "r53": -3.0, "r11": 2.75, "r22": 2.2, "r62": -1.77, "r21": -1.72, "r32": -1.7, "r31": -1.35, "r13": 1.1, "r51": 0.94, "r23": -0.85, "r52": -0.57, "r12": -0.54, "r42": -0.42, "r41": 0.41, "r33": 0.36, "r63": -0.1, "r61": 0.04}, "electrons_parts_pm_per_V": {"r43": -0.96, "r53": -0.49, "r11": 1.38, "r22": 0.99, "r62": -0.53, "r21": -0.6}, "ions_parts_pm_per_V": {"r43": -2.68, "r53": -2.51, "r11": 1.36, "r22": 1.21, "r62": -1.24, "r21": -1.12}, "refractive_indices_for_light_polarised": {"at θ = 86° from z and φ = −135° from x": 2.388, "at θ = 53° from z and φ = 132° from x": 2.533, "at θ = 37° from z and φ = −40° from x": 2.6}}, "structure": {"cell": {"a": 6.277, "b": 6.322, "c": 6.339, "alpha": 112.53, "beta": 114.52, "gamma": 100.87}, "sites": [["Ag", "1a", 0, 0, 0], ["Ag", "1a", 0.4023, 0.3737, 0.0019], ["Ba", "1a", 0.2057, 0.6828, 0.5144], ["Ge", "1a", 0.6871, 0.1674, 0.4903], ["Se", "1a", 0.0421, 0.5291, 0.8887], ["S", "1a", 0.3405, 0.1977, 0.4896], ["S", "1a", 0.669, 0.1493, 0.1257], ["S", "1a", 0.7282, 0.8301, 0.5014]], "relaxed_in": "r²SCAN+rVV10", "starting_structure": "a calculated one from the Open Quantum Materials Database"}, "ground_state": {"method": "r²SCAN+rVV10", "program": "dft", "energy_above_hull_meV_per_atom": 2, "magnetic_order": "none"}, "notes_on_the_results": {"notes": ["The electrons' response keeps r²SCAN's own gap, which is about 0.9 eV on its k-mesh, though a mesh can miss the band edges. The cell is clamped, as above its acoustic resonances, so the part that a piezoelectric strain adds is left out.", "The product n³r is largest for about the same light and field as r."]}, "run_times": {"this_property": ["r²SCAN DFPT Raman tensors and χ⁽²⁾ with their ground state (8 atoms, 4×4×4 k-mesh, 8×8×8 k-mesh for the density and further k-points of its own for the field's response): 17 min on 16 vCPUs (Intel Xeon).", "r²SCAN+rVV10 finite-difference Γ-point phonons with their ground state (8 atoms, 5×5×5 k-mesh): 2.4 min on 16 vCPUs (AMD EPYC).", "r²SCAN DFPT permittivity and Born charges with their ground state (8 atoms, 5×5×5 k-mesh, further k-points of its own for the field's response): 56 s on 16 vCPUs (AMD EPYC).", "Together these used 5.3 vCPU-hours."]}}